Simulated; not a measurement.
{"step": "Ti(CH3)Cl3* → TiCl3* + CH3*", "covered_by": "H*, 12 in the cell, or 8.8 a nm²", "face": "γ-TiAl(110)", "about": "Part of a network of reactions for the thermal atomic layer deposition of TiAl on itself. The slab was cut from the crystal at rev-vdW-DF2's lattice (a = 2.808, c = 4.064 Å), and is 8.4 Å thick, with its lowest 57% of atoms held and Al outermost. Its indices are those of the usual four-atom cell, whose a is √2 times that one. In rev-vdW-DF2 it had the lowest surface energy, by only 1 to 3%, of 8 endings of 5 low-index faces that aren't polar, each in its smallest cell, at chemical potentials midway between those of the film's equilibria with its two neighbouring solids. In rev-vdW-DF2's tests of this slab with Cl, CO and an adatom, a finer k-mesh than the energies' moved an energy of adsorption by up to 0.02 eV (1.3%), a wider cell (where the site was the same) by 0.02 eV (1.4%), and more held layers by 0.09 eV (6.0%), where the percentages are of those energies' mean size. The film is taken to be this form of the crystal, though it may grow in another, or be amorphous. The clean slab has no moment in rev-vdW-DF2, but r²SCAN+rVV10 has a magnetic state that is 5 meV an atom lower, which isn't used.", "method": "Plane-wave PAW DFT in our DFT code. rev-vdW-DF2 made the structures and vibrations, from starts that learned potentials proposed, and r²SCAN+rVV10, optB88-vdW and RPBE are single points on those structures. optB88-vdW is close kin to rev-vdW-DF2, so their agreement shows little. RPBE has no dispersion, so it binds large fragments too weakly, to the slab and to each other. A star marks what is adsorbed. Energies are electronic, with no zero-point energy unless they say so. PET-MAD ran with D3 dispersion. The slab is Al48Ti36, with its lowest 48 atoms held, in a cell of 1.37 nm² by 25 Å, with a dipole correction. Its k-mesh is 2×2 shifted for structures and 3×3 for energies, which are extrapolated from a Gaussian smearing of 0.2 eV. Each energy had a search for lower electronic states. rev-vdW-DF2's also tested for a magnet, and the other methods have spin only where it found one. In a bond or a structure the slab's atoms are marked (s) and the layer's (l), and z is from the slab's highest atom under the layer alone. Atoms count as bonded within 1.22 times the sum of their covalent radii plus 0.1 Å, and hollows of different stacking aren't told apart. Wavenumbers are with the slab held still, so by the reduced mass the stretch of a bond to one of its atoms is too low, by up to about half where that atom is much the lighter. The layer is held still too, so the stretch of a heavy atom's bond to one of its light atoms can be several times too low. The layer's copies are spectators, and whatever the equation names is added to them. Every structure has that same count, which stay whole on the slab but are arranged anew, and its energy is taken against the layer alone, as its own search arranged it, which needn't be the lowest way. What is added can squeeze the spectators into the rest of a small cell, which can cost more than on a wide face at this coverage. Only a metal atom that is added, bare or in a complex, may bond to spectators, and not if one of its ligands is their like. Any other bond to one counts as another species, and so as another step. Whether such a layer would form, or last at a process's temperature, isn't tested here. Each reactant and product is at its lowest found, in a cell of its own with the whole layer. But Ti(CH3)Cl3* was sought by landing the free molecule, so a lower form may lie behind a barrier. A path may pass through such a form, and the values still count from the given one.", "the_layer_alone_in_rev-vdW-DF2": {"copies_by_their_bonds": {"H to 1 Al and 2 Ti": 12}}, "search": "The learned potential PET-MAD began 18 scans and 40 guesses with the bonds half made, tried tops in 64 further arrangements of the spectators, and refined the lowest. DFT tried 3 of its lowest paths, and a lower one may exist. Moves between sites, of the spectators too, are taken to be faster than the step.", "known_errors": ["Against 15 barriers of small molecules on Ru, Rh, Ir and NiAl, derived from measurements (three are those of functionals that match molecular beams, one of them RPBE), the mean absolute error was 0.41 eV (46% of the mean size) in rev-vdW-DF2, 0.50 (55%) in r²SCAN+rVV10, 0.35 (39%) in optB88-vdW and 0.16 (18%) in RPBE. On average rev-vdW-DF2 put the 7 from the gas 0.56 eV (77%) too low, the 5 splittings on the surface 0.29 eV (31%) too low and the 3 recombinations 0.28 eV (22%) too high. In rev-vdW-DF2, 29 differences between them of over 0.2 eV (0.87 on average) were 58% off, and 86% had the right sign. So rev-vdW-DF2 missed our pass mark (0.2 eV and 25%, with differences under 50% off and 85% right in sign). RPBE met it. Trends between faces are barely tested. No measured case had a halogen, a precursor or a large ligand, or was on Mo or a silicide.", "In all 26 whole reactions that were checked against tabulated enthalpies (of metal halides, carbonyls and RuO₄), all four methods put the way from the gaseous precursor to the film too far uphill, by a mean 1.6 to 1.9 eV a molecule (47% to 57% of the mean size). Their spread doesn't show this error, and how it's shared among the steps is unknown.", "That check is of clean faces. Among spectators only two values were checked, water's binding among O on Ru and CO's barrier to burning among O on Rh (with 0.44 of a layer, against the measured 0.5), and the mean absolute error was 0.18 eV (20% of the mean size) in rev-vdW-DF2, 0.33 (37%) in r²SCAN+rVV10, 0.18 (21%) in optB88-vdW and 0.27 (30%) in RPBE. These are too few for a pass.", "A lower arrangement may exist. A fragment that is no step's reactant has seldom had such a start.", "Of 161 random states and tops on covered faces, a search twice as long from another seed found one lower by over 0.1 eV for 29 (18%), by 1.12 eV at most, and only a higher one for 25. It found one for 1 of the 2 that had none.", "In 14 random cases with no spin in the narrower cells, VASP's r²SCAN+rVV10 gave the saddles' heights over their two ends within 0.008 eV of this program's on average (1.0% of their mean size), and 0.04 eV at worst."], "outcome": "The top is a saddle that was converged on DFT's forces, with a negative curvature along its mode. DFT relaxations from its two sides gave the structures before and after it. Those could stop at 0.05 eV/Å, so either may be a shelf and no true minimum.", "top_above_the_reactants_eV": {"covered": {"rev-vdW-DF2": 0.84, "r²SCAN+rVV10": 0.92, "optB88-vdW": 0.82, "RPBE": 0.75, "range": "0.17 eV, 20% of their mean size (0.10 eV without RPBE)"}, "clean": {"rev-vdW-DF2": 0.7, "r²SCAN+rVV10": 0.76, "optB88-vdW": 0.71, "RPBE": 0.66}}, "top_above_the_free_molecule_eV": {"covered": {"rev-vdW-DF2": -1.58, "r²SCAN+rVV10": -1.62, "optB88-vdW": -1.73, "RPBE": -0.61, "range": "1.12 eV, 81% of their mean size (0.15 eV without RPBE)", "signs": "agree"}, "clean": {"rev-vdW-DF2": -1.66, "r²SCAN+rVV10": -1.74, "optB88-vdW": -1.67, "RPBE": -0.48}}, "rise_of_the_top_from_the_clean_face_eV": {"rev-vdW-DF2": 0.08, "r²SCAN+rVV10": 0.13, "optB88-vdW": -0.06, "RPBE": -0.13, "range": "0.26 eV, of values near zero (0.19 eV without RPBE)", "signs": "differ"}, "entrance": "PET-MAD pressed the molecule through the layer onto the slab and lifted it off in several ways, and DFT relaxed only the highest point of the lowest one or two, with the height of its centre held and springs that keep its bonds from stretching far, which can raise it. A point whose layer then moved by over 0.8 Å is passed over, so the easiest way in may be lower. It lay 3.3 Å from the slab, and at -0.34 eV against the free molecule in rev-vdW-DF2. So no clear barrier over the gas was seen, but the potential may hide one further in.", "rates": {"about": "By transition-state theory, at kT/h over the highest in free energy of the top and the two sides, with no tunnelling, diffusion or count of equivalent paths. Where two fragments meet, a constant is per site, and is to be multiplied by both coverages. The adsorbate's atoms vibrate harmonically on a rigid slab, with imaginary modes and those under 50 cm⁻¹ raised to that, which understates the entropy of what is loosely bound. They leave out the layer's own vibrations and the entropy of its arrangements. The products apart have no energy here, so no rise to them is counted.", "°C": [200, 300, 400], "forward": {"rev-vdW-DF2_zero_point_change_to_the_top_eV": -0.05, "rev-vdW-DF2_prefactor_over_the_top_at_300_°C_per_s": "3.5e+13", "log10_rate_constant_per_s": {"rev-vdW-DF2": [5.1, 6.6, 7.7], "r²SCAN+rVV10": [4.2, 5.9, 7.1], "optB88-vdW": [5.3, 6.8, 7.8], "RPBE": [6.0, 7.4, 8.3], "range": [1.8, 1.5, 1.2], "range_without_RPBE": [1.1, 0.9, 0.7]}}, "from_the_gas": {"about": "Of an ideal gas that is trapped at every collision, and then either leaves or takes this step, on 15 sites a nm². It assumes a free way to where the path begins, which may be a ready hole in the layer, so the real chance may be orders of magnitude lower.", "collisions_per_site_and_s_at_10_Pa": [6200.0, 5600.0, 5200.0], "log10_chance_per_collision_if_the_way_in_is_free": {"rev-vdW-DF2": [0.0, 0.0, 0.0], "r²SCAN+rVV10": [0.0, 0.0, 0.0], "optB88-vdW": [0.0, 0.0, 0.0], "RPBE": [-0.1, -0.3, -0.8], "range": [0.1, 0.3, 0.8], "range_without_RPBE": [0.0, 0.0, 0.0]}}}, "in_rev-vdW-DF2": {"apart": {"Ti(CH3)Cl3*": "Ti to 4 Al and 1 Ti; C to 1 Al; Cl to 1 Al (×3)"}, "along_the_path": {"before": {"eV_against_the_top_on_the_structures_mesh": -0.82, "parting_Ti1–C2_Å": 2.33, "bonded": "Ti to 4 Al and 1 Ti; C to 1 Al; Cl to 1 Al (×3)"}, "top": {"eV_against_the_top_on_the_structures_mesh": 0.0, "parting_Ti1–C2_Å": 3.63, "bonded": "Ti to 4 Al and 1 Ti; C to 2 Al; Cl to 1 Al (×3); Ti to a spectator's H"}, "after": {"eV_against_the_top_on_the_structures_mesh": -0.61, "parting_Ti1–C2_Å": 4.65, "bonded": "Ti to 4 Al and 1 Ti; C to 1 Al; Cl to 1 Al (×3); Ti to a spectator's H"}}, "at_the_top": {"bonds_to_the_slab_Å": {"Ti1–Ti(s)": [2.7], "Ti1–Al(s)": [2.79, 2.82, 2.96, 2.98], "C2–Al(s)": [2.13, 2.44], "Cl6–Al(s)": [2.37], "Cl7–Al(s)": [2.44], "Cl8–Al(s)": [2.39]}, "own_bonds_Å": {"C2–H3": 1.1, "C2–H4": 1.12, "C2–H5": 1.1, "Ti1–Cl6": 2.44, "Ti1–Cl7": 2.37, "Ti1–Cl8": 2.44}, "bader_charge_e": -1.87, "bader_charges_e": {"Ti1": 1.19, "C2": -0.76, "H3": 0.03, "H4": -0.07, "H5": 0.03, "Cl6": -0.78, "Cl7": -0.74, "Cl8": -0.76}, "work_function_eV": {"the_layer_alone": 3.82, "with_it": 4.39}, "moment_of_the_cell_μB": 0.67, "wavenumbers_cm-1": "68i 58 70 83 99 121 131 145 151 165 170 178 273 280 324 377 551 599 1216 1350 1396 2732 2936 3016", "to_the_nearest_spectators_Å": ["Ti1–H(l) 2.02", "H4–H(l) 2.60", "C2–H(l) 2.84"], "structure_Å": "Ti1 0.00 0.00 1.59; C2 2.24 2.83 1.95; H3 1.37 2.67 2.61; H4 2.45 3.93 2.06; H5 3.14 2.38 2.42; Cl6 2.00 -1.08 2.49; Cl7 -1.32 1.73 2.52; Cl8 -1.57 -1.65 2.47; Ti(s) 0.12 0.10 -1.10; Al(s) 2.26 -1.31 0.14; Al(s) -1.93 -1.39 0.12; Al(s) 2.03 1.65 0.19; Al(s) -1.74 1.66 0.11; Al(s) 2.16 4.31 0.02; H(l) 0.31 -1.34 0.11; H(l) 4.01 4.31 0.02; H(l) 3.86 1.58 -0.01"}}, "doubts": ["Some of these results are doubtful; see the notes after them."], "notes_on_the_results": {"doubts": ["Ti(CH3)Cl3* has a moment, but r²SCAN+rVV10 would make the whole slab a magnet. So that method ran without spin, and its energy includes rev-vdW-DF2's change with spin, of -0.02 eV.", "The top has a moment, but r²SCAN+rVV10 would make the whole slab a magnet. So that method ran without spin, and its energy includes rev-vdW-DF2's change with spin, of -0.03 eV."]}, "run_times": ["a search for a fragment's layers with the learned potential PET-MAD (116 atoms): 2,488 s on 16 vCPUs (AMD EPYC).", "anneals by molecular dynamics, and relaxations with a learned potential, and not DFT (96 atoms): 141 s on one shared H100.", "relaxations with a learned potential, and not DFT (96 atoms): 1 s on one shared H100.", "rev-vdW-DF2 relaxation of a slab in our DFT code, 5 runs (96 atoms): 57 to 86 s each on 16 vCPUs (AMD EPYC, Intel Xeon).", "rev-vdW-DF2 single point on a slab in our DFT code, with a search for lower electronic states, 4 runs (96 to 104 atoms): 23 to 331 s each on 16 vCPUs (AMD EPYC).", "a search for a fragment's poses with the learned potential PET-MAD (92 atoms): 930 s on 16 vCPUs (AMD EPYC).", "a search for a step's saddles with the learned potential PET-MAD, 2 runs (92 to 104 atoms): 1,421 to 1,466 s each on 16 vCPUs (AMD EPYC).", "a search for a fragment's poses among spectators with the learned potential PET-MAD (104 atoms): 448 s on 16 vCPUs (AMD EPYC).", "rev-vdW-DF2 search for a saddle and its ends in our DFT code, with the learned potential PET-MAD choosing the steps (104 atoms): 4,058 s on 16 vCPUs (Intel Xeon).", "r²SCAN+rVV10 single point on a slab in our DFT code, with a search for lower electronic states, 2 runs (96 to 104 atoms): 142 to 249 s each on 16 vCPUs (AMD EPYC, Intel Xeon).", "optB88-vdW single point on a slab in our DFT code, with a search for lower electronic states (96 atoms): 64 s on 16 vCPUs (Intel Xeon).", "RPBE single point on a slab in our DFT code, with a search for lower electronic states (96 atoms): 41 s on 16 vCPUs (AMD EPYC).", "rev-vdW-DF2 single point on a slab in our DFT code, with a search for lower electronic states (104 atoms): 218 s on 32 vCPUs (Intel Xeon).", "optB88-vdW single point on a slab in our DFT code, with a search for lower electronic states (104 atoms): 118 s on 32 vCPUs (AMD EPYC).", "RPBE single point on a slab in our DFT code, with a search for lower electronic states (104 atoms): 189 s on 32 vCPUs (Intel Xeon).", "rev-vdW-DF2 force constants of an adsorbate by finite differences in our DFT code, 2 runs (104 atoms): 480 to 873 s each on 16 vCPUs (AMD EPYC, Intel Xeon)."]}